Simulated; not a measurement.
{"formula": "La3IrGa3", "space_group": "C2/m", "property": "Bader charges", "method": {"name": "r²SCAN, with Bader's analysis of the density", "program": "our DFT code", "known_error": "In our tests on over 100 crystals, our DFT code's and VASP's mean charges of an element differed by 0.01 e in the median, and by about 0.3 e at most, in perchlorates, where our DFT code's match a calculation with all the electrons."}, "notes": ["Sites are numbered by element in the order of the structure's list, and are given only where an element's atoms differ by 0.05 e or more.", "A Bader charge is not an oxidation state: in a salt it's usually smaller, and in an alloy it also counts how the atoms share the space.", "Our own script averages the atoms' charges, and gives any maximum of the density on a bond between two like atoms of a non-metal or metalloid to those atoms.", "Electrons between the atoms, as in an electride, count as an atom's unless the density has a maximum there.", "The values leave out spin–orbit coupling."], "structure": {"cell": {"a": 11.291, "b": 4.426, "c": 14.779, "beta": 107.49}, "sites": [["La", "4i", 0.0179, 0, 0.3863], ["La", "4i", 0.1114, 0, 0.9198], ["La", "4i", 0.2348, 0, 0.2384], ["Ir", "4i", 0.2616, 0, 0.6175], ["Ga", "4i", 0.3251, 0, 0.4634], ["Ga", "4i", 0.402, 0, 0.926], ["Ga", "4i", 0.4665, 0, 0.7663]], "relaxed_in": "r²SCAN", "starting_structure": "a calculated one from the Alexandria database"}, "values": {"mean_charges_e": {"La": 1.32, "Ir": -1.67, "Ga": -0.76}, "charges_of_unlike_sites_e": {"La1": 1.39, "La2": 1.26, "La3": 1.32, "Ga1": -0.05, "Ga2": -1.22, "Ga3": -1.03}, "mean_basin_volumes_Å3": {"La": 25.0, "Ir": 27.1, "Ga": 24.7}}, "ground_state": {"method": "r²SCAN", "program": "our DFT code", "energy_above_hull_meV_per_atom": 55, "magnetic_order": "none"}, "run_times": {"this_property": ["Our DFT code, r²SCAN single point with Bader charges (14 atoms, 288 k-points): 33 s on 16 vCPUs (AMD EPYC)."]}}